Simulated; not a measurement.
{"formula": "AgScF4", "space_group": "P2_1/c", "property": "Seebeck coefficient against doping and temperature", "of": {"carriers": "holes"}, "method": {"name": "Boltzmann equation at a constant relaxation time, on HSE06's bands with spin–orbit coupling, as our own script fitted them to its levels and r²SCAN's", "program": "The DFT code and BoltzTraP2 26.3.1", "known_error": "In our only tests with gaps over 1 eV in r²SCAN, on three oxides and TiCoSb, whose gaps reach 2.2 eV, it fell short of all 14 measured coefficients, typically by a third."}, "notes": ["BoltzTraP2 interpolated the bands from 146 k-points that symmetry leaves distinct, and misses further points near the edges by about 1 meV.", "Each mass is that of one parabolic band with as many holes and the same conductivity or Seebeck coefficient.", "The values without an axis are for grains of all orientations side by side. In so low a symmetry the axes are the conductivity's principal ones, which are found anew at each doping and temperature.", "While one sign of carrier conducts, the coefficient depends on how the relaxation time changes with energy, and not on its length. The second set of values has scattering in proportion to the density of states, which in doped crystals missed measurements by more, nearly always falling short, and sometimes had the wrong sign.", "Doping only moves the Fermi level in the static crystal's bands, which is crude at 10²¹ per cm³. Phonon drag and polarons are left out, and whether the crystal can be so doped or so heated isn't calculated.", "The remaining notes are on the crystal's structure and ground state.", "r²SCAN puts Cu's and Ag's filled d levels too high, so such a compound's gap is typically 1 to 2 eV too narrow, and can close."], "caution": "Some of these results are doubtful; see the notes after them.", "structure": {"cell": {"a": 5.922, "b": 5.215, "c": 5.621, "beta": 99.43}, "sites": [["Ag", "2a", 0, 0, 0], ["Sc", "2d", 0.5, 0, 0.5], ["F", "4e", 0.1905, 0.1427, 0.3977], ["F", "4e", 0.3977, 0.6933, 0.2807]], "relaxed_in": "r²SCAN", "starting_structure": "a calculated one from the Alexandria database"}, "values": {"net_doping_per_cm3": [1e+18, 1e+19, 1e+20, 1e+21], "seebeck_coefficient_microvolt_per_K": {"300 K": [653, 455, 263, 106], "600 K": [754, 556, 359, 173], "900 K": [799, 601, 403, 208]}, "seebeck_coefficient_with_scattering_by_density_of_states_microvolt_per_K": {"300 K": [581, 383, 191, 33], "600 K": [680, 482, 285, 101], "900 K": [739, 540, 343, 151]}, "seebeck_coefficient_by_axis_microvolt_per_K": {"best conducting": {"300 K": [661, 463, 271, 115], "600 K": [755, 556, 359, 169], "900 K": [806, 608, 410, 214]}, "second": {"300 K": [656, 458, 266, 113], "600 K": [762, 564, 367, 181], "900 K": [793, 595, 396, 199]}, "third": {"300 K": [633, 434, 240, 67], "600 K": [733, 535, 338, 160], "900 K": [798, 600, 402, 214]}}, "conductivity_over_relaxation_time_1e18_per_ohm_m_s": {"300 K": [0.0068, 0.068, 0.66, 5.0], "600 K": [0.0042, 0.042, 0.42, 3.5], "900 K": [0.0029, 0.029, 0.29, 2.6]}, "conductivity_over_relaxation_time_by_axis_1e18_per_ohm_m_s": {"best conducting": {"300 K": [0.0082, 0.082, 0.8, 6.5], "600 K": [0.0053, 0.053, 0.52, 4.5], "900 K": [0.0037, 0.037, 0.37, 3.3]}, "second": {"300 K": [0.0081, 0.08, 0.78, 6.1], "600 K": [0.0053, 0.053, 0.52, 4.5], "900 K": [0.0036, 0.036, 0.35, 3.2]}, "third": {"300 K": [0.0042, 0.042, 0.39, 2.3], "600 K": [0.0021, 0.021, 0.21, 1.6], "900 K": [0.0014, 0.014, 0.14, 1.2]}}, "fermi_level_below_the_valence_band_top_eV": {"300 K": [-0.13, -0.07, -0.01, 0.08], "600 K": [-0.34, -0.22, -0.1, 0.03], "900 K": [-0.57, -0.39, -0.21, -0.02]}, "conductivity_mass_in_electron_masses": {"300 K": [4.1, 4.2, 4.3, 5.7], "600 K": [6.6, 6.7, 6.8, 8.0], "900 K": [9.7, 9.7, 9.9, 11]}, "seebeck_mass_in_electron_masses": {"300 K": [3.4, 3.5, 3.5, 3.9], "600 K": [3.8, 3.8, 3.8, 3.8], "900 K": [3.6, 3.6, 3.5, 3.4]}, "highest_power_factor_over_relaxation_time_1e10_W_per_m_K2_s": {"300 K": 6.1, "600 K": 11, "900 K": 11}, "doping_at_that_power_factor_per_cm3": {"300 K": 5e+20, "600 K": 9e+20, "900 K": 1e+21}, "seebeck_coefficient_at_that_power_factor_microvolt_per_K": {"300 K": 148, "600 K": 178, "900 K": 208}, "gap_of_these_bands_eV": 4.2}, "ground_state": {"method": "r²SCAN", "program": "dft", "energy_above_hull_meV_per_atom": 25, "magnetic_order": "none"}, "notes_on_the_results": {"notes": ["The bands are r²SCAN's, corrected by a fit to HSE06's own levels at 41 k-points. Near the edges the fit misses a point that is left out of it by about 1 meV, on average.", "The bands have a gap of 4.20 eV, against a gap of 2.69 eV in r²SCAN with spin–orbit coupling.", "Within 0.3 eV of their top, the valence bands have maxima at the zone-boundary point k = (0.5, 0, 0) (one valley), at the zone-boundary point k = (0, 0.5, 0.5) (one valley, 0.23 eV lower) and at the zone-boundary point k = (0.5, 0, −0.5) (one valley, 0.29 eV lower). Here k is in the reciprocal axes of the conventional cell. Valleys with a barrier of under 15 meV between them count as one.", "The highest power factor is sought among the dopings of 10¹⁷ to 10²¹ per cm³ that give the coefficient the carriers' own sign, and leave the Fermi level within 0.5 eV of the gap. At 900 K it is still rising at one of those limits."]}, "run_times": {"this_property": ["r²SCAN+SOC single point with band energies, 5 runs (12 atoms, 54 k-points): from 5 s (bands at 11 k-points) to 26 s (bands at 73 k-points) on 16 vCPUs, summing to 57 s.", "Gaussian-process model of a hybrid's correction to the bands, 3 runs: 1 s each on 4 vCPUs (Intel Xeon), summing to 3 s.", "HSE06+SOC single point with band energies, 2 runs (12 atoms, 24 k-points, light settings): 47 s (bands at 12 k-points) and 70 s (bands at 18 k-points) on 16 vCPUs.", "BoltzTraP2, band interpolation and Boltzmann transport (12 atoms, 7 bands, 146 irreducible k-points): 5 s on 4 vCPUs (Intel Xeon).", "BoltzTraP2, band interpolation and search for valleys (12 atoms, 7 bands, 146 irreducible k-points): 2 s on 4 vCPUs (Intel Xeon).", "Together these used 47 vCPU-minutes."]}}